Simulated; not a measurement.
{"property": "capture of carriers at a defect's level", "host": "monoclinic HfO₂", "formula": "HfO2", "space_group": "P2_1/c", "defect": "Li on a site of Hf", "symbol": "Li_Hf", "level": "(+2/+1)", "series": ["Capture at the levels of Li_Hf in monoclinic HfO₂", "Capture at the (+2/+1) level of Li_Hf in monoclinic HfO₂, alone and with a neighbouring defect", "Capture at the (+2/+1) level of defects on a site of Hf in monoclinic HfO₂", "Capture at the (+2/+1) level of Li on a cation's site, in several hosts"], "method": "Every value is calculated by DFT, and not measured, in our plane-wave PAW DFT code. Each is under its method's name: the screened hybrid HSE06; DD-r²SCAN, which is r²SCAN with a share of 1/ε∞ = 0.22 of unscreened exact exchange; the middle-range hybrid HISS; or plain r²SCAN, whose gap is too narrow. The cell has 144 sites, on r²SCAN's lattice, with one mean-value k-point and smooth cutoffs centred on 510 eV (HSE06 and HISS) and 540 eV (DD-r²SCAN and r²SCAN). Each charge's start came from a search of many sites, shapes and spins in r²SCAN and HSE06. HSE06 relaxed those starts. To find two states that a downhill path joins, one charge's structure is then given the other charge and relaxed. Each method relaxed both states at those spins, and followed each along the line through the minima, with closed shells kept unpolarised. Lower electronic states were searched for at both minima's structures, and not at the other points. The points take a looser SCF tolerance than the default, which moved a test's energy by under 0.2 meV. Where the carrier leaves its orbital on the defect, the difference of the two curves is extended as a straight line. Levels have Kumagai and Oba's correction (Phys. Rev. B 89, 195205), and count from that method's own band edges. The ions beyond the cell are added, as a second vibration that a point charge displaces, to the relaxation energies, Huang–Rhys factors, light, barriers and cross-sections. Cross-sections follow Alkauskas, Yan and Van de Walle (Phys. Rev. B 90, 075202), on each method's anharmonic curves. All take HSE06's electron–phonon coupling with the bands within 26 meV of the edge, uncorrected for the cell's charge, and a point charge's Sommerfeld factor at HSE06's harmonic mean mass. That analysis is by our own code. There is no spin–orbit coupling, dispersion term, vibrational entropy or narrowing of the gap by vibrations.", "lab_check": {"result": "This kind missed most of the marks that were set before it was compared with measurements. Only its levels passed. The figures are HSE06's, mostly for Si, Ge and GaN, and no gate oxide or silicon nitride was checked.", "levels": "Passed in HSE06 and DD-r²SCAN, and missed in the other two. 55 of 57 were found, and missed by 0.13 eV on average (10% of the gap), and by up to 0.67. DD-r²SCAN's missed by 0.13, HISS's by 0.18 and r²SCAN's by 0.28. Differences within a host missed by 0.14 eV, which is 90% of their mean size, though those over 0.2 eV had the right sign in 93% of pairs. The only three in oxides (Ga₂O₃ and ZnO) were all about 0.4 eV too shallow (34 to 71% of their depth). HSE06's gaps of GaN and AlN are 8% too narrow, and the other hybrids' 5 to 16% too wide. Oxides' gaps may be further off.", "relaxation_energies": "Missed. 20 were too large by 0.17 eV on average (53% of the measured mean), as an offset and not a factor, and the other hybrids' were larger still. In GaN about 0.07 eV of that comes from how the measured ones are defined. Changes within a host were good to 28%, and those over 0.1 eV had the right sign in 96% of pairs. Ten phonon energies were 37% too low, largely as they leave out the ions beyond the cell.", "light": "Missed. All 16 energies were too low, by 0.45 eV on average (17%; DD-r²SCAN's missed by 12% and HISS's by 11%) and by up to 1.3 in ZnO, though changes over 0.2 eV within a host all had the right sign. Ten widths in GaN were within 11% on average, but their order was unreliable.", "cross_sections": "Missed badly. 30 of 44 got a value. The 16 that release under three times their relaxation energy were off by a median factor of 10, and by up to 10⁵. The other 14 were off by a median factor of about 6,000, and by up to 10¹⁰ or more, nearly all too low, as were all 7 at attractive centres.", "barriers": "Missed. The cross-sections' own had a value for only 11, which missed by 0.02 eV on average, or as much as their size. Of the 16 classical barriers on the curves, 8 were under 0.1 eV, and the rest were 0.12 to 2.3 eV. So a high barrier or a small cross-section here doesn't show that the real capture is slow."}, "known_error": "A random sample, of 69 levels of 25 defects, was repeated in HSE06 in a cell about twice as large, at one k-point. In gaps over 2 eV the levels moved by 0.3% of the gap on average, the relaxation energies by 1.5% of their mean and the barriers by 5% of theirs. In narrower gaps those were 1.3%, 7% and 27%, the last mostly in a few cases. Cross-sections typically moved under twofold, but at worst by over 10⁵ (in Ge). By the later, fuller set of those repeats, about one in nine distances between the minima, and one in seven Huang–Rhys factors, moved by 10% or more. Searching 26 crossings in all coordinates changed their barriers by about 20% of their mean, and lowered 5 by over 0.1 eV. In a small cell, VASP's HSE06 repeated 172 sums of the two relaxation energies to 0.3% of their mean in the wider gaps, and to 0.5% in the narrower. In one more it ended in another electronic state, and was 55% higher. A barrier that rests on an extended curve is rough. Searching 47 defects again, with three times the random moves, found a state that was over 0.1 eV lower at 5 of their 154 stable charges (3%), all in oxides.", "definitions": "Q is the mass-weighted distance along the straight line from the higher charge's minimum (x = 0) to the lower's (x = 1). A charge's relaxation energy is its energy at the other's structure above its own minimum. Its phonon energy is from the cell's curvature along Q about that minimum, and its Huang–Rhys factor counts the phonons in its relaxation. A barrier on the curves is the least classical energy at which the two states meet, with the carrier at its band's edge. Tunnelling or a crossing off the line can make a real activation energy far lower, and a repulsive centre's field adds to it. Marcus's is (released − λ)²/4λ, for the mean relaxation energy λ, where the two are within twofold. A capture is inverted if it releases more than the final charge's relaxation energy. Light's energies are vertical ones, between the level and that band's edge. They're given where they lie in the gap and both charges keep the carrier on the defect, and don't show that it glows. A width is at half height, for a Gaussian. It takes one vibration along the line for all those in the cell, and so is narrower than they would give wherever soft and stiff ones both take part. A cross-section is for direct capture by many phonons alone, into one final structure, and is the coefficient over √(3kT/m), with the density-of-states mass. It leaves out capture through excited or hydrogen-like states, other vibrations, Auger capture and light, so a real one can be far larger. The carrier is taken to be in its band, though many oxides trap holes by themselves. A host's atom between the sites, with an empty site beside it, has sometimes just swung aside by about 1 Å, with its bonds whole. A small v is a vacancy.", "notes_with_values_in_HSE06_unless_they_name_another_method": ["In this host HSE06 traps a hole with no defect, about 0.11 eV from its band's edge. So a defect binds one only by as much as its level is deeper than that.", "Some of these results are doubtful; see the notes after them."], "band_gap_eV": {"HSE06": 5.72, "DD-r²SCAN": 6.58, "HISS": 6.58, "r²SCAN": 4.59}, "level_above_valence_band_eV": {"HSE06": 0.25, "DD-r²SCAN": 0.72, "HISS": 0.75, "r²SCAN": -0.18}, "distance_between_the_minima_u½Å": {"HSE06": 3.18, "DD-r²SCAN": 3.39, "HISS": 3.55, "r²SCAN": 0.87}, "longest_move_of_an_atom_Å": {"HSE06": 0.14, "DD-r²SCAN": 0.15, "HISS": 0.16, "r²SCAN": 0.03}, "part_of_each_relaxation_energy_from_ions_beyond_the_cell_eV": 0.28, "states": [{"charge": 2, "net_spin_μB": 3, "structure_in_HSE06": "One Li lies 0.45 Å from a 7-fold site of Hf, with 7 O at 2.00 to 2.54 Å. Of the host's other atoms, these have drawn together: O–O from 2.79 to 1.30 Å. Of the host's other atoms, these have drawn apart: Hf–O from 2.14 to 3.15 Å.", "relaxation_is_a_rough_one_from_an_extended_curve_in": "HSE06, DD-r²SCAN, HISS and r²SCAN", "relaxation_energy_eV": {"HSE06": 1.02, "DD-r²SCAN": 1.09, "HISS": 1.33, "r²SCAN": 0.34}, "phonon_energy_meV": {"HSE06": 25, "DD-r²SCAN": 26, "HISS": 27, "r²SCAN": 25}, "Huang_Rhys_factor": {"HSE06": 32.0, "DD-r²SCAN": 34.0, "HISS": 42.0, "r²SCAN": 5.9}}, {"charge": 1, "net_spin_μB": 2, "structure_in_HSE06": "One Li lies 0.44 Å from a 7-fold site of Hf, with 6 O at 1.91 to 2.36 Å. Of the host's other atoms, these have drawn together: O–O from 2.79 to 1.31 Å. Of the host's other atoms, these have drawn apart: Hf–O from 2.14 to 3.15 Å.", "relaxation_energy_eV": {"HSE06": 1.25, "DD-r²SCAN": 1.36, "HISS": 1.47, "r²SCAN": 0.37}, "phonon_energy_meV": {"HSE06": 29, "DD-r²SCAN": 29, "HISS": 29, "r²SCAN": 31}, "Huang_Rhys_factor": {"HSE06": 37.0, "DD-r²SCAN": 41.0, "HISS": 44.0, "r²SCAN": 6.2}}], "electron_capture": {"reaction": "Li_Hf(+2) + e⁻ → Li_Hf(+1)", "centre": "attractive", "energy_released_eV": {"HSE06": 5.47, "DD-r²SCAN": 5.86, "HISS": 5.82, "r²SCAN": 4.76}, "barrier_rests_on_an_extended_curve_in": "HSE06, DD-r²SCAN, HISS and r²SCAN", "barrier_on_the_curves_eV": {"HSE06": "over 2.5", "DD-r²SCAN": "over 2.5", "HISS": "over 2.5", "r²SCAN": "over 2.5"}, "Marcus's_barrier_eV": {"HSE06": "over 2.5", "DD-r²SCAN": "over 2.5", "HISS": "over 2.5", "r²SCAN": "over 2.5"}, "emitted_light_eV": {"HSE06": 4.21, "DD-r²SCAN": 4.49, "HISS": 4.36, "r²SCAN": 4.39}, "its_width_at_0_K_eV": {"HSE06": 0.54, "DD-r²SCAN": 0.55, "HISS": 0.56, "r²SCAN": 0.39}, "doubts_on_the_cross_section": "In HSE06 the capture releases over three times its relaxation energy, where one vibration gives far too little, and other routes usually take over. An attractive centre often captures much faster through its hydrogen-like states.", "direct_multiphonon_cross_section_at_300_K_cm²": {"HSE06": "under 1e-24", "DD-r²SCAN": "under 1e-24", "HISS": "under 1e-24", "r²SCAN": "under 1e-24"}, "in_HSE06": {"coupling_eV_per_u½Å": 0.013, "coupling_taken_at": "Li_Hf(+2)", "Sommerfeld_factor_at_300_K": 21.0}}, "hole_capture": {"reaction": "Li_Hf(+1) + h⁺ → Li_Hf(+2)", "centre": "repulsive", "energy_released_eV": {"HSE06": 0.25, "DD-r²SCAN": 0.72, "HISS": 0.75, "r²SCAN": -0.18}, "barrier_rests_on_an_extended_curve_in": "HSE06, DD-r²SCAN and HISS", "barrier_on_the_curves_eV": {"DD-r²SCAN": 0.04, "HISS": 0.07}, "Marcus's_barrier_eV": {"HSE06": 0.17, "DD-r²SCAN": 0.05, "HISS": 0.07, "r²SCAN": 0.2}, "absorbed_light_that_frees_the_carrier_eV": {"HSE06": 1.51, "DD-r²SCAN": 2.09, "HISS": 2.22, "r²SCAN": 0.19}, "direct_multiphonon_cross_section_at_300_K_cm²": {"HSE06": 5.3e-19, "DD-r²SCAN": 6.9e-17, "HISS": 1.9e-17}, "its_range_among_the_hybrids_in_decades": 2.1, "in_HSE06": {"coupling_eV_per_u½Å": 0.064, "coupling_taken_at": "Li_Hf(+2)", "Sommerfeld_factor_at_300_K": 0.0014, "coefficient_at_300_K_cm³_per_s": 3.5e-12, "cross_section_cm²": {"150 K": 3.7e-21, "450 K": 5.1e-18}, "its_activation_energy_near_300_K_eV": 0.16}}, "agreement_between_methods": {"the_level_lies": {"in the gap's lower half": "HSE06, DD-r²SCAN and HISS", "outside the gap": "r²SCAN"}, "the_lower_barrier_on_the_curves_is": {"the hole's": "HSE06, DD-r²SCAN, HISS and r²SCAN"}, "the_electron's_capture_is": {"inverted": "HSE06, DD-r²SCAN, HISS and r²SCAN"}, "the_hole's_capture_is": {"not inverted": "HSE06, DD-r²SCAN, HISS and r²SCAN"}, "range_of_λ_among_the_hybrids_as_percent_of_its_mean": 21}, "atoms_in_HSE06": {"orbital_that_takes_the_carrier": "By Löwdin's projections at x = 0.5 and one k-point, which can make like atoms differ, it has 55% on O9 (mostly p), 7% on O1 (mostly p), 6% on O11 (mostly p) and 5% on O12 (mostly p), and 11% on the half of the atoms that is furthest from the defect.", "bonds_and_near_distances_that_change_most_Å_from_+2_to_+1": ["Hf2–O9 2.179 → 2.054", "Hf1–O9 2.278 → 2.153", "O10–Hf2 2.162 → 2.285", "O9–Hf3 2.144 → 2.021", "O13–Hf3 2.167 → 2.254", "O1–Li1 1.996 → 1.911"], "columns": "atom | place at x = 0, in Å from the defect's middle | move to x = 1, in Å | moments at x = 0 and 1, in μB | Bader charges likewise", "nearest_atoms": ["Li1 | 0.00 0.00 0.00 | 0.04 0.02 0.01 | 0.01 0.01 | 0.91 0.91", "O1 | -0.53 1.27 -1.44 | 0.11 -0.03 0.06 | 0.07 0.00 | -1.36 -1.40", "O2 | -0.85 1.31 1.31 | 0.00 -0.01 0.00 | 0.01 0.01 | -1.39 -1.40", "O3 | 1.91 0.79 0.45 | 0.02 0.01 0.01 | 0.83 0.82 | -0.82 -0.82", "O4 | -0.69 -1.44 -1.58 | -0.05 0.01 0.00 | 0.01 0.01 | -1.39 -1.39", "O5 | -1.29 -1.49 1.21 | -0.01 -0.01 0.01 | 0.00 0.00 | -1.40 -1.40", "O6 | 1.38 -1.88 0.37 | -0.01 0.01 -0.01 | 0.47 0.46 | -0.40 -0.40", "O7 | 1.36 -1.43 1.60 | -0.01 0.01 0.00 | 0.42 0.42 | -0.46 -0.46", "Hf1 | -1.91 2.30 -0.27 | 0.01 -0.05 -0.07 | 0.00 0.00 | 2.77 2.77", "O8 | -3.12 0.79 0.37 | 0.00 -0.01 0.02 | 0.03 0.00 | -1.34 -1.35", "Hf2 | -1.37 0.03 -2.95 | -0.07 0.10 0.05 | 0.00 0.00 | 2.78 2.78", "O9 | -2.79 1.49 -2.20 | 0.07 0.08 -0.01 | 0.73 0.00 | -0.86 -1.35", "O10 | -0.39 -1.44 -4.20 | -0.01 0.00 0.00 | 0.00 0.00 | -1.40 -1.40", "O11 | -3.16 -0.94 -3.20 | 0.00 -0.04 -0.03 | 0.04 0.00 | -1.34 -1.36", "Hf3 | -4.49 2.77 -2.52 | 0.12 -0.07 0.02 | 0.01 0.00 | 2.76 2.77", "O12 | -3.16 4.12 -3.25 | -0.02 0.07 0.01 | 0.03 0.00 | -1.34 -1.36", "O13 | -5.52 3.75 -4.16 | 0.02 -0.02 0.00 | 0.00 0.00 | -1.40 -1.40"]}, "curves_in_HSE06": {"columns": "x | Q in u½Å | the cell's energy in eV above its own minimum, of Li_Hf(+2) | of Li_Hf(+1). Brackets mark a point that the curve leaves out, as one charge's electrons are changing their state there or before it, and a dash one that wasn't obtained.", "points": ["-1.75 | -5.57 | 2.602 | –", "-1.29 | -4.11 | 1.403 | –", "-0.85 | -2.72 | 0.606 | –", "-0.44 | -1.39 | 0.155 | (1.619)", "0.00 | 0.00 | 0.000 | 0.970", "0.25 | 0.80 | 0.047 | 0.553", "0.50 | 1.59 | 0.176 | 0.250", "0.75 | 2.39 | (0.337) | 0.063", "1.00 | 3.18 | (0.426) | 0.000", "1.37 | 4.37 | (0.589) | 0.147", "1.75 | 5.57 | (1.033) | 0.610", "2.13 | 6.77 | (1.808) | 1.411", "2.51 | 7.99 | – | 2.612"]}, "host_crystal": {"primitive_cell_Å": ["5.1136 0.0000 -0.0068", "0.0000 5.1816 0.0000", "-0.8647 0.0000 5.2237"], "supercell_matrix": [[-1, 2, -1], [1, 2, 1], [2, -1, -1]], "nearest_image_Å": 12.4, "means_over_directions_in_r²SCAN": {"optical_permittivity": 4.55, "static_permittivity": 17.6, "mean_longitudinal_optical_phonon_meV": 83}, "masses_of_one_band_and_valley_in_HSE06": {"electron": {"density_of_states": 1.6, "harmonic_mean": 1.3}, "hole": {"density_of_states": 3.1, "harmonic_mean": 2.7}}}, "notes_on_the_results": {"notes_with_values_in_HSE06_unless_they_name_another_method": ["The search for starts, in HSE06 or r²SCAN, met a state well under its own lowest Li_Hf(+2), at this charge or another, in which the host had rearranged further or another defect had formed. That state wasn't taken as a start.", "In the search for starts Li_Hf(+2) had another spin within 0.1 eV, so its spin is undecided.", "The search for starts, in HSE06 or r²SCAN, met a state well under its own lowest Li_Hf(+1), at this charge or another, in which the host had rearranged further or another defect had formed. That state wasn't taken as a start.", "In r²SCAN the level lies outside the gap, so one of the two charges would give up its carrier to a band.", "In r²SCAN the carrier's orbital reaches across much of the cell, so its values may depend on the cell's size.", "With no defect, this host traps two holes in HSE06 as an O–O bond, and this level is little deeper than that, if at all. "]}, "run_times": ["HSE06 relaxation and search for lower electronic states in our DFT code, 3 runs (144 atoms): 46 to 53 s each on one H200.", "HSE06 in our DFT code: both charges' relaxations, the points of both curves, and the searches for lower electronic states (144 atoms): 321 s on one H200.", "HSE06 relaxation of the perfect supercell, and band edges in the primitive cell, in our DFT code (144 atoms): 19 s on one H200.", "HSE06 electron–phonon couplings with the band edges in our DFT code (144 atoms): 125 s on one H200.", "DD-r²SCAN in our DFT code: both charges' relaxations, the points of both curves, and the searches for lower electronic states (144 atoms): 415 s on one H200.", "DD-r²SCAN relaxation of the perfect supercell, and band edges in the primitive cell, in our DFT code (144 atoms): 17 s on one H200.", "HISS in our DFT code: both charges' relaxations, the points of both curves, and the searches for lower electronic states (144 atoms): 374 s on one H200.", "HISS relaxation of the perfect supercell, and band edges in the primitive cell, in our DFT code (144 atoms): 49 s on one H200.", "r²SCAN in our DFT code: both charges' relaxations, the points of both curves, and the searches for lower electronic states (144 atoms): 1,944 s on 32 vCPUs (Intel Xeon).", "r²SCAN relaxation of the perfect supercell, and band edges in the primitive cell, in our DFT code (144 atoms): 20 s on 32 vCPUs (AMD EPYC)."]}